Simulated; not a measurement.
{"material": "Pbcn FeAl₃Si₂(001) on I4/mmm In(110)", "family": "joints between two conductors", "design": {"substrate": "In", "film": "FeAl3Si2", "fit": 1}, "method": "One abrupt interface between two stoichiometric slabs in vacuum, at 0 K, with the film strained to the substrate. Indices are on the axes of each space group's standard setting. Each crystal was relaxed beforehand in r²SCAN+rVV10 in VASP. The learned potential PET-MAD ranked its faces and endings, and with D3 chose the arrangement, and but for magnetic metals and some other magnets set the film's thinning and inner displacements and each slab's far face, which DFT holds as they are. r²SCAN+rVV10 in our DFT code (PAW, 480 eV, dipole correction) relaxed up to 6 Å on each side of the interface, and the same atoms of each slab alone, for up to three pairs of endings. The values are those of the pair with the highest work of separation less the cost of its two cuts, which is the potential's less what the bare slabs gain in DFT.", "check_against_measurements": {"summary": "The works were compared with published values for 30 pairs. The 6 pairs of solid elements, whose values rest on estimated surface energies, were 0.27 J/m² off (root mean square), but the 24 of a metal on a carbide, nitride or boride, mostly measured as liquid drops and then raised by 28% (the median by which the solid metals' calculated surface energies exceed their liquids' measured surface tensions), were 1.3 J/m² too high on average, and their differences hardly beat predicting none (1.15 against 1.26 J/m²). The work functions of 41 faces, nearly all of elements, were 0.31 eV off, and 0.11 eV too low on average. Works between other compounds, and the distance, are unchecked. About a fifth of the library was added after this comparison: most of its magnets, ordered alloys and semimetals, every crystal of over 24 atoms, and those with Pr, Nd or a noble gas.", "properties": {"work of separation": {"bar": "missed, with an error in a change of 1.18 J/m², against a bar of 0.45 and 1.44 for predicting no change", "least_change_taken_as_resolved": "1.45 J/m²"}, "contact potential": {"bar": "missed, with an error in a change of 0.41 eV, against a bar of 0.30 and 0.82 for predicting no change", "least_change_taken_as_resolved": "0.45 eV"}}}, "warnings": ["Nothing tests how far the two crystals would react in time, or whether this interface could be grown. Other faces, endings or oxygen contents can give very different values."], "caution": "Some of these results are doubtful; see the notes after them.", "substrate": {"formula": "In", "space_group": "I4/mmm", "face": "(110)", "cells_in_the_ending": 1, "outer_planes_before_relaxing": "In, In at 2.3 Å", "bare_work_function_eV": 4.1}, "film": {"formula": "FeAl3Si2", "space_group": "Pbcn", "face": "(001)", "cells_in_the_ending": 1, "outer_planes_before_relaxing": "Al₂, Al₂Si₂ at 1.4 Å, Fe₂ at 2.3 Å", "on_the_relaxed_bare_face": "each element's outermost atom lies at a depth of 0.0 Å for Al, 1.6 Å for Si and 2.5 Å for Fe", "note": "The lattice lengths are the unstrained crystal's, and the bare levels the strained film's.", "bare_work_function_eV": 4.7}, "fit": "4 cells of FeAl₃Si₂(001) on 13 of In(110), with [100] along [5-51], in 143.5 Å² and 209 atoms; the film is strained by +0.1% and −0.8% in the plane and +0.3% along its normal", "values": {"work_of_separation_J_per_m2": 1.78, "shortest_distance_across_A": 2.67, "contact_potential_eV": 0.6}, "standard_errors": {}, "definitions": {"work_of_separation_J_per_m2": "The energy to part the interface into two relaxed slabs, with the film still strained.", "shortest_distance_across_A": "The shortest distance between an atom of the substrate and one of the film.", "contact_potential_eV": "The film's work function less the substrate's, on the bare faces that join."}, "search": ["the learned potential PET-MAD, with D3's dispersion, relaxed 30 placings of 3 pairs of endings, and has a work of separation of 1.84 J/m² for this one", "FeAl₃Si₂ ends, before relaxing and in one cell of its face, in Al₂, Al₂Si₂ at 1.4 Å, Fe₂ at 2.3 Å"], "other_endings": ["in the same DFT with FeAl₃Si₂ ending in Al, Al₂Si₂ at 1.4 Å, Fe₂ at 2.3 Å (the cut goes through a plane of Al₂, and leaves it partly filled, with Al), which ranks 0.22 J/m² behind: contact potential +0.63 eV and work of separation 1.62 J/m², with a bare work function of 4.73 eV for FeAl₃Si₂ and Al–In nearest across (its joined cell's furthest atom, of In, moved 2.34 Å; less sure, for a rearranged joined cell and a slab that may have changed form)", "in the same DFT with FeAl₃Si₂ ending in Al₂Si₂, Fe₂ at 1.1 Å, Al₂Si₂ at 2.0 Å, which ranks 0.49 J/m² behind: contact potential +0.17 eV and work of separation 1.31 J/m², with a bare work function of 4.27 eV for FeAl₃Si₂ and Fe–In nearest across (its joined cell's furthest atom, of In, moved 2.10 Å; less sure, for a rearranged joined cell and a slab that may have changed form)"], "bonding": "shortest distance across 2.67 Å (Al–In, the film's atom first); contacts within 1.17 times their covalent radii and 0.7 Å of both atoms' shortest: Al–In 22.3 per nm² at 2.67–3.07 Å", "structure": {"cell_A": [[-9.906, -6.645, 0.0], [6.738, -9.967, 0.0], [0.0, 0.0, 38.4]], "symbols": "In In In In In In In In In In In In In In In In In In In In In In In In In In In In In In In In In In In In In In In In In In In In In In In In In In In In In In In In In In In In In In In In In Al Al Si Si Fe Fe Si Si Al Al Al Al Al Al Si Si Fe Fe Si Si Al Al Al Al Al Al Si Si Fe Fe Si Si Al Al Al Al Al Al Si Si Fe Fe Si Si Al Al Al Al Al Al Si Si Fe Fe Si Si Al Al Al Al Al Al Si Si Fe Fe Si Si Al Al Al Al Al Al Si Si Fe Fe Si Si Al Al Al Al Al Al Si Si Fe Fe Si Si Al Al Al Al Al Al Si Si Fe Fe Si Si Al Al Al Al Al Al Si Si Fe Fe Si Si Al Al Al Al Al Al Si Si Fe Fe Si Si Al Al Al Al Al Al Si Si Fe Fe Si Si Al Al Al Al", "substrate_atoms": 65, "positions_from_the_learned_potential_A": [[-6.55, -9.97, 7.21], [-4.91, -8.31, 9.55], [-6.55, -9.97, 11.89], [-5.03, -8.34, 14.41], [-7.29, -9.43, 16.72], [-6.58, -6.65, 7.21], [-4.94, -4.99, 9.55], [-6.58, -6.64, 11.89], [-4.8, -5.15, 14.12], [-6.81, -6.41, 16.34], [-3.2, -13.29, 7.21], [-1.55, -11.63, 9.55], [-3.2, -13.29, 11.89], [-1.52, -11.34, 14.24], [-4.05, -14.31, 16.76], [-3.23, -9.97, 7.21], [-1.58, -8.31, 9.55], [-3.23, -9.97, 11.89], [-1.59, -8.16, 14.27], [-3.09, -9.62, 16.61], [-3.26, -6.65, 7.21], [-1.61, -4.99, 9.55], [-3.26, -6.64, 11.89], [-1.5, -4.94, 14.19], [-2.67, -6.52, 16.68], [-3.29, -3.32, 7.21], [-1.64, -1.67, 9.55], [-3.29, -3.32, 11.89], [-1.73, -1.67, 14.13], [-5.05, -3.82, 16.77], [0.13, -13.29, 7.21], [1.77, -11.63, 9.55], [0.12, -13.29, 11.89], [1.65, -11.74, 14.35], [-1.22, -13.21, 16.52], [0.09, -9.97, 7.21], [1.74, -8.31, 9.55], [0.09, -9.97, 11.89], [1.57, -8.33, 14.39], [0.48, -9.58, 17.08], [0.06, -6.65, 7.21], [1.71, -4.99, 9.55], [0.06, -6.64, 11.89], [1.89, -5.08, 14.1], [0.46, -5.23, 16.66], [0.03, -3.32, 7.21], [-8.23, -8.31, 9.55], [0.03, -3.32, 11.89], [-8.37, -8.37, 14.14], [-2.05, -3.29, 16.75], [-9.9, -6.65, 7.21], [-1.52, -14.96, 9.55], [-0.0, -0.0, 11.89], [-1.59, -14.94, 14.06], [-0.04, -0.68, 16.66], [3.42, -9.97, 7.21], [5.06, -8.31, 9.55], [3.42, -9.97, 11.89], [4.92, -8.26, 14.03], [3.51, -9.97, 16.3], [3.39, -6.65, 7.21], [-4.87, -11.63, 9.55], [3.38, -6.64, 11.89], [-4.67, -11.52, 14.34], [3.55, -5.77, 16.7], [-1.71, -1.62, 31.19], [-1.04, -4.78, 31.18], [2.14, -4.08, 30.91], [-8.51, -7.6, 30.91], [-5.55, -10.38, 30.13], [0.24, -2.87, 30.13], [-1.97, -3.2, 29.24], [0.54, -5.15, 29.25], [-7.37, -9.05, 29.05], [-0.31, -0.7, 29.05], [-5.47, -10.46, 27.8], [0.28, -3.0, 27.81], [-1.97, -3.52, 26.53], [0.86, -5.28, 26.55], [-7.39, -9.38, 26.36], [0.01, -0.81, 26.35], [-2.05, -15.5, 25.46], [0.33, -3.04, 25.46], [-1.65, -1.9, 24.56], [-0.78, -4.96, 24.58], [2.19, -4.35, 24.39], [-8.26, -7.77, 24.38], [0.26, -3.0, 23.12], [-5.46, -10.47, 23.12], [-1.63, -1.59, 21.85], [-1.12, -4.84, 21.84], [2.19, -4.0, 21.67], [-8.6, -7.65, 21.67], [-5.51, -10.35, 20.78], [0.2, -2.9, 20.76], [-2.03, -3.26, 19.92], [0.61, -5.13, 19.95], [-7.38, -9.09, 19.65], [-0.25, -0.62, 19.65], [-5.16, -10.32, 18.36], [0.2, -2.99, 18.37], [1.65, -6.61, 31.19], [2.33, -9.77, 31.18], [5.51, -9.07, 30.91], [-5.14, -12.59, 30.91], [-2.18, -15.36, 30.13], [3.61, -7.86, 30.13], [1.4, -8.19, 29.24], [3.91, -10.14, 29.25], [-4.0, -14.04, 29.05], [3.06, -5.68, 29.05], [-2.1, -15.45, 27.8], [3.65, -7.98, 27.81], [1.4, -8.5, 26.53], [4.23, -10.26, 26.55], [-4.02, -14.36, 26.36], [3.38, -5.79, 26.35], [-5.42, -10.52, 25.46], [3.69, -8.02, 25.46], [1.72, -6.88, 24.56], [2.59, -9.95, 24.58], [5.56, -9.33, 24.39], [-4.89, -12.75, 24.38], [3.63, -7.97, 23.12], [-2.08, -15.45, 23.12], [1.75, -6.52, 21.87], [2.26, -9.84, 21.87], [5.57, -8.99, 21.69], [-5.24, -12.62, 21.67], [-2.15, -15.34, 20.77], [3.56, -7.88, 20.77], [1.33, -8.24, 20.03], [4.01, -10.08, 20.01], [-4.1, -14.11, 19.65], [3.13, -5.6, 19.65], [-1.86, -15.31, 18.37], [3.33, -8.07, 18.37], [-6.67, -4.95, 31.19], [-5.99, -8.1, 31.18], [-2.81, -7.41, 30.91], [-3.56, -4.28, 30.91], [-0.6, -7.06, 30.13], [-4.71, -6.19, 30.13], [-6.92, -6.53, 29.24], [-4.41, -8.48, 29.25], [-2.42, -5.73, 29.05], [-5.26, -4.02, 29.05], [-0.51, -7.14, 27.8], [-4.67, -6.32, 27.81], [-6.92, -6.84, 26.53], [-4.09, -8.6, 26.55], [-2.44, -6.06, 26.36], [-4.95, -4.13, 26.35], [2.9, -12.18, 25.46], [-4.63, -6.36, 25.46], [-6.6, -5.22, 24.56], [-5.73, -8.29, 24.58], [-2.76, -7.67, 24.39], [-3.3, -4.45, 24.38], [-4.69, -6.3, 23.12], [-0.51, -7.12, 23.12], [-6.58, -4.89, 21.87], [-6.06, -8.18, 21.89], [-2.76, -7.32, 21.67], [-3.63, -4.31, 21.66], [-0.56, -7.03, 20.77], [-4.75, -6.21, 20.77], [-6.98, -6.6, 20.02], [-4.36, -8.43, 19.98], [-2.5, -5.78, 19.62], [-5.2, -3.95, 19.66], [-0.33, -7.14, 18.37], [-4.91, -6.45, 18.37], [-3.3, -9.93, 31.19], [-2.62, -13.09, 31.18], [0.55, -12.39, 30.91], [-0.19, -9.27, 30.91], [2.77, -12.04, 30.13], [-1.34, -11.18, 30.13], [-3.55, -11.51, 29.24], [-1.04, -13.46, 29.25], [0.95, -10.71, 29.05], [-1.9, -9.01, 29.05], [2.86, -12.12, 27.8], [-1.31, -11.3, 27.81], [-3.55, -11.83, 26.53], [-0.73, -13.58, 26.55], [0.93, -11.04, 26.36], [-1.58, -9.12, 26.35], [-0.47, -7.19, 25.46], [-1.26, -11.35, 25.46], [-3.23, -10.21, 24.56], [-2.36, -13.27, 24.58], [0.61, -12.66, 24.39], [0.07, -9.43, 24.38], [-1.33, -11.3, 23.13], [2.87, -12.13, 23.12], [-3.22, -9.86, 21.88], [-2.7, -13.17, 21.87], [0.61, -12.33, 21.7], [-0.28, -9.29, 21.68], [2.81, -12.01, 20.77], [-1.39, -11.21, 20.79], [-3.62, -11.6, 20.03], [-0.96, -13.41, 19.99], [0.8, -10.76, 19.71], [-1.86, -8.93, 19.69], [2.92, -11.79, 18.39], [-1.6, -11.3, 18.39]], "relaxed_positions_A": [[-6.55, -9.97, 7.21], [-4.91, -8.31, 9.55], [-6.55, -9.97, 11.89], [-5.02, -8.38, 14.41], [-7.33, -9.42, 16.74], [-6.58, -6.65, 7.21], [-4.94, -4.99, 9.55], [-6.58, -6.64, 11.89], [-4.8, -5.2, 14.13], [-6.8, -6.39, 16.39], [-3.2, -13.29, 7.21], [-1.55, -11.63, 9.55], [-3.2, -13.29, 11.89], [-1.51, -11.31, 14.25], [-4.06, -14.29, 16.74], [-3.23, -9.97, 7.21], [-1.58, -8.31, 9.55], [-3.23, -9.97, 11.89], [-1.6, -8.2, 14.28], [-3.15, -9.73, 16.6], [-3.26, -6.65, 7.21], [-1.61, -4.99, 9.55], [-3.26, -6.64, 11.89], [-1.51, -4.93, 14.23], [-2.69, -6.59, 16.64], [-3.29, -3.32, 7.21], [-1.64, -1.67, 9.55], [-3.29, -3.32, 11.89], [-1.69, -1.64, 14.16], [-5.04, -3.84, 16.76], [0.13, -13.29, 7.21], [1.77, -11.63, 9.55], [0.12, -13.29, 11.89], [1.68, -11.74, 14.33], [-1.22, -13.19, 16.51], [0.09, -9.97, 7.21], [1.74, -8.31, 9.55], [0.09, -9.97, 11.89], [1.56, -8.31, 14.44], [0.45, -9.58, 17.12], [0.06, -6.65, 7.21], [1.71, -4.99, 9.55], [0.06, -6.64, 11.89], [1.87, -5.03, 14.14], [0.43, -5.24, 16.67], [0.03, -3.32, 7.21], [-8.23, -8.31, 9.55], [0.03, -3.32, 11.89], [-8.32, -8.32, 14.14], [-2.05, -3.26, 16.74], [-9.9, -6.65, 7.21], [-1.52, -14.96, 9.55], [0.0, 0.0, 11.89], [-1.61, -14.95, 14.09], [-0.01, -0.69, 16.66], [3.42, -9.97, 7.21], [5.06, -8.31, 9.55], [3.42, -9.97, 11.89], [4.89, -8.31, 14.04], [3.45, -9.95, 16.33], [3.39, -6.65, 7.21], [-4.87, -11.63, 9.55], [3.38, -6.64, 11.89], [-4.67, -11.6, 14.33], [3.51, -5.74, 16.69], [-1.72, -1.59, 31.22], [-1.05, -4.75, 31.22], [2.13, -4.05, 30.95], [-8.52, -7.58, 30.95], [-5.56, -10.35, 30.17], [0.23, -2.84, 30.17], [-1.98, -3.17, 29.28], [0.53, -5.12, 29.29], [-7.38, -9.02, 29.09], [-0.32, -0.67, 29.09], [-5.48, -10.43, 27.84], [0.27, -2.97, 27.85], [-1.98, -3.49, 26.57], [0.85, -5.25, 26.59], [-7.4, -9.35, 26.4], [-0.0, -0.78, 26.39], [-2.06, -15.47, 25.5], [0.31, -3.01, 25.5], [-1.66, -1.87, 24.6], [-0.79, -4.93, 24.61], [2.18, -4.32, 24.43], [-8.27, -7.74, 24.42], [0.26, -2.96, 23.15], [-5.48, -10.44, 23.16], [-1.64, -1.61, 21.86], [-1.09, -4.82, 21.85], [2.19, -4.01, 21.7], [-8.6, -7.63, 21.69], [-5.51, -10.35, 20.81], [0.2, -2.9, 20.77], [-2.05, -3.29, 19.92], [0.66, -5.12, 19.97], [-7.41, -9.09, 19.69], [-0.24, -0.62, 19.67], [-5.23, -10.29, 18.38], [0.19, -3.0, 18.38], [1.64, -6.58, 31.22], [2.32, -9.74, 31.22], [5.5, -9.04, 30.95], [-5.15, -12.56, 30.95], [-2.19, -15.33, 30.17], [3.6, -7.83, 30.17], [1.39, -8.16, 29.28], [3.9, -10.11, 29.29], [-4.01, -14.01, 29.09], [3.05, -5.65, 29.09], [-2.11, -15.42, 27.84], [3.64, -7.95, 27.85], [1.39, -8.47, 26.57], [4.22, -10.23, 26.59], [-4.03, -14.33, 26.4], [3.37, -5.76, 26.39], [-5.43, -10.49, 25.5], [3.68, -7.99, 25.5], [1.71, -6.85, 24.6], [2.58, -9.92, 24.61], [5.55, -9.3, 24.43], [-4.9, -12.72, 24.42], [3.63, -7.94, 23.15], [-2.1, -15.43, 23.15], [1.73, -6.55, 21.88], [2.29, -9.82, 21.88], [5.57, -8.98, 21.7], [-5.23, -12.61, 21.7], [-2.14, -15.33, 20.77], [3.57, -7.88, 20.78], [1.34, -8.26, 20.0], [4.05, -10.07, 20.02], [-4.1, -14.09, 19.66], [3.13, -5.59, 19.67], [-1.91, -15.3, 18.37], [3.38, -8.02, 18.37], [-6.68, -4.92, 31.22], [-6.0, -8.07, 31.22], [-2.82, -7.38, 30.95], [-3.57, -4.25, 30.95], [-0.61, -7.03, 30.17], [-4.72, -6.16, 30.17], [-6.93, -6.5, 29.28], [-4.42, -8.45, 29.29], [-2.43, -5.7, 29.09], [-5.28, -3.99, 29.09], [-0.52, -7.11, 27.84], [-4.69, -6.29, 27.85], [-6.93, -6.81, 26.57], [-4.11, -8.57, 26.59], [-2.45, -6.03, 26.4], [-4.96, -4.1, 26.39], [2.89, -12.15, 25.5], [-4.64, -6.33, 25.5], [-6.61, -5.19, 24.6], [-5.74, -8.26, 24.61], [-2.77, -7.64, 24.43], [-3.31, -4.42, 24.42], [-4.69, -6.27, 23.15], [-0.52, -7.1, 23.15], [-6.59, -4.9, 21.87], [-6.04, -8.15, 21.9], [-2.76, -7.31, 21.7], [-3.63, -4.3, 21.69], [-0.55, -7.03, 20.79], [-4.75, -6.22, 20.79], [-6.99, -6.63, 20.0], [-4.33, -8.43, 19.99], [-2.5, -5.78, 19.65], [-5.19, -3.95, 19.66], [-0.36, -7.14, 18.38], [-4.87, -6.44, 18.37], [-3.31, -9.9, 31.22], [-2.63, -13.06, 31.22], [0.54, -12.36, 30.95], [-0.2, -9.24, 30.95], [2.76, -12.01, 30.17], [-1.35, -11.15, 30.17], [-3.56, -11.48, 29.28], [-1.05, -13.43, 29.29], [0.94, -10.69, 29.09], [-1.91, -8.98, 29.09], [2.84, -12.09, 27.84], [-1.32, -11.27, 27.85], [-3.56, -11.8, 26.57], [-0.74, -13.55, 26.59], [0.92, -11.01, 26.4], [-1.59, -9.09, 26.39], [-0.48, -7.16, 25.5], [-1.27, -11.32, 25.5], [-3.24, -10.18, 24.6], [-2.37, -13.24, 24.61], [0.6, -12.63, 24.43], [0.06, -9.4, 24.42], [-1.33, -11.27, 23.16], [2.85, -12.11, 23.15], [-3.23, -9.87, 21.9], [-2.66, -13.15, 21.88], [0.61, -12.34, 21.74], [-0.26, -9.28, 21.7], [2.81, -12.0, 20.78], [-1.4, -11.2, 20.82], [-3.63, -11.62, 20.04], [-0.91, -13.4, 19.98], [0.82, -10.78, 19.75], [-1.87, -8.93, 19.73], [2.92, -11.83, 18.39], [-1.56, -11.3, 18.41]], "largest_force_eV_per_A": 0.02}, "notes_on_the_results": {"warnings": ["The joined cell has rearranged, moving an atom of In in In by 2.1 Å, and another search could end elsewhere.", "The calculated cell of In differs in shape from its measured one by over 5%, so the fit and the strains may not be the real crystal's."]}, "run_times": ["structure search with the learned potential PET-MAD and D3 (209 atoms): 472 s on 16 vCPUs (AMD EPYC).", "r²SCAN+rVV10 relaxation of a slab in our DFT code, 7 runs (65 to 209 atoms): 84 to 550 s each on 16 vCPUs (AMD EPYC, Intel Xeon).", "r²SCAN+rVV10 single point of a slab in our DFT code, 3 runs (209 atoms): 235 to 522 s each on 60 vCPUs (AMD EPYC, Intel Xeon).", "r²SCAN+rVV10 single point of a slab in our DFT code, 4 runs (65 to 144 atoms): 57 to 229 s each on 16 vCPUs (AMD EPYC, Intel Xeon)."]}